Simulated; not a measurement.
{"material": "amorphous SiO₂/largely crystalline HfO₂ with an oxide layer of 50% Ca and 50% Po", "family": "dipole layers between amorphous silica and largely crystalline hafnia", "design": {"dopant": "Ca", "codopant": "Po", "share": 50}, "added_cations_1e14_per_cm2": {"Ca": 3.63, "Po": 3.63}, "method": "Learned potentials made this structure. NEP89 quenched the two films, and PET-MAD relaxed them, and then, with every mass set to 25 u, melted the middle of the stack at 5000 K, held it at 3200 K for 4.5 ps, cooled it to 1400 K in 9 ps and then to 100 K, and relaxed it. r²SCAN at 500 eV (PAW, Γ point, dipole correction) then relaxed it for up to 12 steps, towards 0.12 eV/Å. Atoms tagged 0 stayed where the potentials put them, and those tagged 2 moved as one body. The undoped stacks' and crystalline oxides' values were calculated beforehand in the DFT code, with the same PAW files. A threshold shift is the vacuum step of a blank, which is the same stack with a layer of HfO₂, less this stack's.", "check_against_measurements": "This method missed its check: for six elements, differences between mean shifts were 0.32 V off, where 0.25 was allowed and predicting no change gives 0.44. That supports a large change's direction, and not its size. The other quantities are unchecked. No measured shift was compared for Ca. No measured shift was compared for Po.", "limits": "There is no silicon channel, gate metal or fixed charge, and the layer was put at the interface by hand. The potentials have no explicit long-range electrostatics. PET-MAD's energies favour large dipoles more than r²SCAN's do, so it probably exaggerates differences between layers. The slab's free faces can set its gap. The melt's height is fixed by an assumed volume for each oxide, which the added thickness mostly repeats.", "note": "This is one small glass. Its step scatters from glass to glass by 0.6 to 1.2 V, depending on the layer, so only the mean of many is a prediction. A state's shares are as the DFT code divides it among the atoms, and another division would give other shares.", "zero_of_the_shifts": "The blank only adds HfO₂ to HfO₂, which should shift nothing, yet its vacuum step lies 0.26 ± 0.05 V from that of the stack with no layer, for an unknown cause. So the zero of these shifts is unsure by about that much, and those from the blank were mostly more negative than the measured ones.", "threshold_shift_of_all_cells_V": {"mean": -0.968, "standard_error": 0.074, "cells": 127, "mean_from_the_stack_with_no_layer": -0.707}, "r2SCAN": {"vacuum_step_hafnia_less_silica_eV": -0.952, "slab_gap_eV": 3.326, "highest_filled_state_shares": {"O": 0.95, "Si": 0.02, "Hf": 0.0, "Ca": 0.02, "Po": 0.01}, "lowest_empty_state_shares": {"O": 0.46, "Si": 0.03, "Hf": 0.01, "Ca": 0.01, "Po": 0.5}, "threshold_shift_V": 0.405, "largest_force_left_eV_per_angstrom": 0.18, "dopants": {"Ca": {"effective_coordination_number": 4.51, "oxygen_bond_angstrom": 2.322, "share_of_its_oxygens_on_Si": 0.94, "share_of_its_oxygens_on_Hf": 0.12}, "Po": {"effective_coordination_number": 3.5, "oxygen_bond_angstrom": 2.058, "share_of_its_oxygens_on_Si": 0.46, "share_of_its_oxygens_on_Hf": 0.38}}, "Si_O_Si_bridges": 39, "oxygens_on_one_Si": 19, "O_O_bonds": 0}, "structure_from_the_learned_potentials": {"cell_angstrom": [10.5, 10.5, 29.0], "elements": "O O Si Si O O O O O Si O O O Si Si Si O O Si O Si O O Si O Si O Si O O O O O O O Si Si O Si O Si Si Si O O O Si Si O Si O O O O Si O O Si O O O O O O Si O O O O O Si O Hf O O O O Hf Hf Hf O O O O O Hf O Hf O Hf O O O O Hf Hf O O Hf O O O Hf Hf Hf O O O O Hf O O Hf O O Hf Hf O O O O O O O O Hf O Hf O O O O Hf O O O Hf Hf O Hf O O Hf O O O O O Ca Ca O Ca O Po Po O O Po O Ca O Po O O", "tags": "01011100010100111110101100111011011000000010000101000001101110110101001122121222111121212111222212121112122211222112112212211112111212212221121211111111111111111111", "positions_angstrom": [[4.548, 9.423, 6.24], [9.93, 3.658, 9.153], [1.286, 8.733, 8.849], [2.328, 2.047, 9.217], [3.35, 0.003, 16.766], [3.647, 3.337, 11.824], [8.358, 1.677, 8.41], [8.595, 7.397, 7.704], [8.01, 4.345, 7.516], [5.263, 6.619, 10.032], [7.079, 8.586, 5.751], [2.743, 0.942, 10.3], [4.397, 6.359, 8.627], [4.321, 5.8, 7.131], [0.052, 2.325, 16.151], [4.944, 10.367, 16.447], [8.761, 8.446, 10.144], [7.285, 7.376, 15.94], [9.883, 4.606, 10.44], [0.946, 1.65, 8.392], [9.35, 7.292, 9.178], [2.76, 8.645, 8.162], [6.072, 1.379, 9.698], [5.129, 2.856, 15.793], [8.089, 6.135, 5.524], [7.242, 4.876, 6.171], [6.547, 3.583, 15.866], [4.816, 3.581, 12.928], [6.204, 7.944, 10.068], [6.336, 0.711, 5.268], [4.135, 6.87, 11.198], [0.785, 5.007, 11.061], [6.229, 2.314, 7.308], [3.912, 7.384, 13.826], [2.555, 5.362, 12.619], [0.662, 1.818, 6.782], [0.393, 9.435, 6.175], [3.767, 2.085, 8.242], [6.037, 2.273, 5.71], [2.039, 2.406, 6.206], [8.977, 3.139, 7.979], [6.831, 1.205, 8.308], [1.825, 0.048, 11.343], [0.237, 0.528, 5.876], [6.647, 10.227, 7.687], [4.456, 2.57, 5.569], [3.451, 2.866, 6.825], [7.415, 8.442, 11.13], [1.895, 8.942, 5.733], [2.074, 4.098, 11.602], [9.952, 2.892, 6.697], [6.951, 3.549, 5.199], [3.434, 4.455, 7.107], [9.718, 8.455, 5.581], [8.378, 7.651, 6.116], [1.426, 3.094, 16.467], [2.263, 3.475, 9.95], [3.227, 8.516, 6.588], [9.093, 3.732, 11.59], [0.3, 0.684, 11.597], [1.299, 3.012, 12.683], [3.613, 6.975, 6.26], [4.085, 3.276, 16.919], [6.068, 5.269, 10.346], [6.135, 9.835, 6.19], [9.018, 5.904, 9.998], [0.512, 7.299, 9.026], [7.545, 7.386, 12.354], [0.296, 9.447, 7.788], [5.799, 5.492, 6.565], [3.886, 6.277, 12.677], [1.456, 9.296, 10.362], [1.495, 0.047, 22.272], [5.329, 8.802, 21.792], [9.14, 6.844, 19.564], [0.126, 0.051, 23.744], [1.15, 7.02, 20.157], [9.332, 1.797, 23.372], [1.494, 7.047, 22.27], [9.332, 8.796, 23.374], [0.989, 8.799, 18.208], [8.849, 5.58, 14.053], [4.141, 0.339, 19.624], [8.347, 8.818, 18.384], [5.375, 7.05, 23.75], [7.577, 6.978, 18.059], [8.186, 0.047, 23.8], [5.322, 5.07, 19.699], [2.606, 1.797, 21.988], [10.389, 5.248, 19.656], [2.954, 7.356, 16.512], [6.351, 7.062, 20.091], [0.127, 7.05, 23.745], [8.186, 3.548, 23.799], [4.079, 8.796, 23.376], [6.743, 7.048, 22.277], [5.32, 1.226, 15.65], [0.079, 5.303, 21.787], [2.497, 10.303, 18.654], [7.854, 1.798, 21.988], [1.835, 1.741, 18.559], [9.305, 0.244, 19.523], [7.936, 3.711, 17.371], [1.494, 3.548, 22.271], [5.395, 8.939, 19.519], [8.186, 7.046, 23.801], [5.375, 0.049, 23.749], [7.855, 5.298, 21.987], [3.605, 5.576, 18.779], [5.601, 1.781, 19.674], [7.857, 8.797, 21.988], [5.375, 3.549, 23.751], [4.078, 5.297, 23.377], [2.7, 10.498, 12.671], [1.263, 3.639, 20.128], [4.079, 1.796, 23.377], [8.09, 0.229, 17.796], [3.462, 8.485, 19.226], [0.08, 8.802, 21.788], [5.328, 5.302, 21.793], [8.93, 5.621, 17.143], [0.126, 3.549, 23.743], [2.934, 3.548, 23.799], [10.021, 7.771, 15.397], [0.335, 1.44, 14.785], [0.076, 1.844, 19.574], [6.565, 3.533, 20.261], [6.744, 0.046, 22.277], [6.629, 0.01, 20.182], [4.178, 3.257, 19.519], [1.15, 5.328, 18.064], [2.934, 0.047, 23.799], [2.28, 7.073, 18.365], [0.079, 1.802, 21.786], [2.608, 8.798, 21.984], [1.167, 10.463, 20.209], [9.331, 5.297, 23.373], [6.743, 3.548, 22.277], [5.328, 1.803, 21.793], [2.574, 3.666, 18.212], [5.904, 10.236, 17.755], [2.933, 7.047, 23.798], [10.111, 8.78, 19.675], [2.606, 5.298, 21.986], [8.246, 10.181, 15.892], [6.675, 5.092, 18.19], [5.117, 5.193, 13.086], [9.36, 3.553, 19.073], [5.114, 3.366, 9.904], [2.622, 1.214, 14.585], [9.869, 1.475, 17.394], [5.419, 0.58, 11.651], [9.375, 3.428, 15.845], [10.186, 5.668, 15.439], [9.99, 2.109, 12.786], [5.157, 9.16, 15.37], [7.144, 9.882, 11.763], [8.276, 8.532, 14.622], [5.625, 7.669, 17.84], [7.396, 5.194, 12.302], [6.066, 2.812, 12.326], [4.817, 7.174, 15.754], [7.088, 2.018, 18.156], [4.273, 3.053, 14.372]]}, "structure_after_r2SCAN": {"cell_angstrom": [10.5, 10.5, 29.0], "elements": "O O Si Si O O O O O Si O O O Si Si Si O O Si O Si O O Si O Si O Si O O O O O O O Si Si O Si O Si Si Si O O O Si Si O Si O O O O Si O O Si O O O O O O Si O O O O O Si O Hf O O O O Hf Hf Hf O O O O O Hf O Hf O Hf O O O O Hf Hf O O Hf O O O Hf Hf Hf O O O O Hf O O Hf O O Hf Hf O O O O O O O O Hf O Hf O O O O Hf O O O Hf Hf O Hf O O Hf O O O O O Ca Ca O Ca O Po Po O O Po O Ca O Po O O", "tags": "01011100010100111110101100111011011000000010000101000001101110110101001122121222111121212111222212121112122211222112112212211112111212212221121211111111111111111111", "positions_angstrom": [[4.548, 9.423, 6.24], [9.976, 3.674, 9.092], [1.286, 8.733, 8.849], [2.323, 2.041, 9.203], [3.354, -0.301, 16.444], [3.569, 3.286, 11.82], [8.358, 1.677, 8.41], [8.595, 7.397, 7.704], [8.01, 4.345, 7.516], [5.259, 6.566, 10.012], [7.079, 8.586, 5.751], [2.752, 0.924, 10.261], [4.397, 6.359, 8.627], [4.321, 5.8, 7.131], [0.035, 2.017, 15.919], [4.947, 10.105, 16.111], [8.754, 8.408, 10.155], [7.343, 7.084, 15.639], [9.832, 4.575, 10.399], [0.946, 1.65, 8.392], [9.352, 7.273, 9.167], [2.76, 8.645, 8.162], [6.082, 1.352, 9.709], [5.171, 2.523, 15.614], [8.089, 6.135, 5.524], [7.242, 4.876, 6.171], [6.568, 3.282, 15.603], [4.734, 3.525, 12.912], [6.188, 7.896, 10.078], [6.336, 0.711, 5.268], [4.072, 6.774, 11.113], [0.714, 4.968, 11.054], [6.229, 2.314, 7.308], [3.822, 7.35, 13.686], [2.47, 5.31, 12.596], [0.662, 1.818, 6.782], [0.393, 9.435, 6.175], [3.767, 2.085, 8.242], [6.037, 2.273, 5.71], [2.039, 2.406, 6.206], [8.977, 3.139, 7.979], [6.831, 1.205, 8.308], [1.818, 0.046, 11.301], [0.237, 0.528, 5.876], [6.647, 10.227, 7.687], [4.456, 2.57, 5.569], [3.451, 2.866, 6.825], [7.408, 8.364, 11.126], [1.895, 8.942, 5.733], [1.995, 4.049, 11.587], [9.952, 2.892, 6.697], [6.951, 3.549, 5.199], [3.434, 4.455, 7.107], [9.718, 8.455, 5.581], [8.378, 7.651, 6.116], [1.485, 2.695, 16.174], [2.232, 3.463, 9.939], [3.227, 8.516, 6.588], [9.004, 3.621, 11.444], [0.299, 0.708, 11.484], [1.203, 2.985, 12.668], [3.613, 6.975, 6.26], [4.234, 2.65, 16.907], [6.056, 5.213, 10.317], [6.135, 9.835, 6.19], [8.987, 5.881, 9.954], [0.512, 7.299, 9.026], [7.522, 7.268, 12.328], [0.296, 9.447, 7.788], [5.799, 5.492, 6.565], [3.796, 6.214, 12.587], [1.461, 9.27, 10.358], [1.455, -0.292, 21.94], [5.29, 8.462, 21.461], [9.109, 6.528, 19.29], [0.087, -0.288, 23.413], [1.136, 6.667, 19.828], [9.292, 1.458, 23.041], [1.454, 6.708, 21.939], [9.292, 8.456, 23.043], [0.964, 8.445, 17.888], [8.963, 5.249, 13.823], [4.086, -0.016, 19.329], [8.329, 8.51, 18.11], [5.335, 6.711, 23.419], [7.566, 6.687, 17.763], [8.147, -0.292, 23.469], [5.304, 4.756, 19.392], [2.567, 1.458, 21.657], [10.354, 4.939, 19.334], [2.95, 7.111, 16.233], [6.305, 6.728, 19.769], [0.088, 6.711, 23.414], [8.147, 3.209, 23.468], [4.039, 8.457, 23.044], [6.704, 6.708, 21.945], [5.307, 0.926, 15.224], [0.04, 4.964, 21.456], [2.47, 9.943, 18.326], [7.815, 1.458, 21.657], [1.827, 1.384, 18.282], [9.276, -0.078, 19.279], [7.948, 3.42, 17.126], [1.454, 3.208, 21.94], [5.352, 8.634, 19.225], [8.146, 6.707, 23.47], [5.335, -0.29, 23.418], [7.816, 4.959, 21.656], [3.641, 5.229, 18.346], [5.495, 1.48, 19.316], [7.818, 8.458, 21.657], [5.336, 3.21, 23.42], [4.039, 4.958, 23.046], [2.709, 10.476, 12.611], [1.24, 3.314, 19.789], [4.04, 1.457, 23.046], [8.031, -0.058, 17.597], [3.437, 8.135, 18.925], [0.04, 8.463, 21.457], [5.289, 4.963, 21.462], [8.982, 5.346, 16.917], [0.087, 3.21, 23.412], [2.894, 3.209, 23.468], [10.068, 7.513, 15.183], [0.235, 1.148, 14.535], [0.059, 1.503, 19.276], [6.517, 3.202, 19.913], [6.704, -0.293, 21.946], [6.596, -0.274, 19.829], [4.071, 2.987, 19.403], [1.146, 4.979, 17.742], [2.895, -0.292, 23.468], [2.273, 6.724, 18.059], [0.04, 1.463, 21.455], [2.568, 8.459, 21.653], [1.136, 10.103, 19.874], [9.291, 4.958, 23.042], [6.703, 3.209, 21.945], [5.288, 1.464, 21.462], [2.571, 3.316, 18.002], [5.851, 10.03, 17.459], [2.894, 6.708, 23.467], [10.09, 8.458, 19.365], [2.567, 4.959, 21.655], [8.217, 9.944, 15.691], [6.664, 4.808, 17.876], [5.03, 5.143, 13.053], [9.334, 3.236, 18.8], [5.076, 3.309, 9.919], [2.565, 1.114, 14.538], [9.862, 1.172, 17.164], [5.417, 0.494, 11.662], [9.412, 3.163, 15.624], [10.236, 5.459, 15.237], [9.924, 2.047, 12.684], [5.282, 8.889, 15.104], [7.15, 9.782, 11.814], [8.319, 8.325, 14.425], [5.628, 7.437, 17.525], [7.349, 5.044, 12.266], [5.997, 2.778, 12.3], [4.806, 6.952, 15.5], [7.069, 1.743, 17.86], [4.193, 2.992, 14.353]]}, "run_times": ["melt and quench of 2 cells with the learned potential PET-MAD, 64 runs (164 atoms): 1,978 to 8,835 s each on 4 vCPUs (AMD EPYC, Intel Xeon).", "r²SCAN relaxation, 127 runs (164 atoms): 495 to 2,556 s each on 16 vCPUs (AMD EPYC, Intel Xeon).", "HSE06 single point, 4 runs (164 atoms): 1,406 to 2,789 s each on 16 vCPUs (Intel Xeon)."]}